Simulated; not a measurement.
{"formula": "Rb2CuBr2Cl2", "space_group": "Cmce", "property": "magnetic ordering temperature, exchange couplings and magnons", "method": {"name": "r²SCAN+U+rVV10 (U = 3 eV on Cu) fit to collinear orders' energies, with a classical Monte Carlo", "program": "The DFT code and UppASD 6.0.2", "known_error": "Our tests had too few crystals with such spins to give its error."}, "notes": ["The couplings are from the energies of collinear orders, with the relaxed crystal held. 14 runs were made, in cells of up to 28 atoms. The k-meshes have 12 to 36 points.", "Without a U, this fit gave KCuF₃ five times its measured temperature, so with spins on Cu its temperatures may be far too high.", "The Curie–Weiss temperature is much rougher than an ordering temperature, and can have the wrong sign where couplings compete.", "A coupling's neighbours are the number of such pairs that an atom of its first site has, on average.", "With the same couplings, quantum spins S would have mean-field and Curie–Weiss temperatures (S + 1)/S times as large as these classical ones.", "With a U the couplings and magnons may still be too strong. Classical spins order too low, which can hide that in the temperature.", "The remaining notes are on the crystal's structure and ground state.", "In our tests on five chlorides and bromides, the gap in r²SCAN with a U was up to 1.5 eV too narrow.", "r²SCAN+U+rVV10 can choose the wrong magnetic order, or give one to a crystal that really has none."], "caution": "Some of these results are doubtful; see the notes after them.", "structure": {"cell": {"a": 16.241, "b": 7.136, "c": 7.137}, "sites": [["Rb", "8d", 0.3659, 0, 0], ["Cu", "4a", 0, 0, 0], ["Br", "8d", 0.1556, 0, 0], ["Cl", "8f", 0, 0.2235, 0.2234]], "relaxed_in": "r²SCAN+U+rVV10 (U = 3 eV on Cu)", "starting_structure": "a measured one from the Crystallography Open Database"}, "values": {"neel_temperature_K": 18, "mean_field_temperature_K": 41, "curie_weiss_temperature_K": 41, "model_keeps_the_order": true, "magnon_bandwidth_meV": 42, "mean_spins_with_what_they_induce_μB": {"Cu": 1.0}, "chief_couplings": [{"pair": "Cu–Cu", "distance_Å": 5.05, "neighbours": 4, "J_meV": 2.65}]}, "measured": ["Measured on Rb2CuCl2Br2 (phase not stated): Néel temperature 16.1 K (temperature-dependent magnetization).", "Measured on Rb2CuCl2Br2 (phase not stated): Néel temperature 17.2 K."], "ground_state": {"method": "r²SCAN+U+rVV10", "program": "dft", "energy_above_hull_meV_per_atom": 0, "magnetic_order": "antiferromagnetic"}, "notes_on_the_results": {"notes": ["They are fitted to E = −Σ J e·e over pairs of unit vectors, so a positive J favours parallel spins. There are 5 couplings, out to 8.9 Å, which take in those of longer bonds. Of the couplings, 4 are too small to tell from none, and taken as none. The fit misses the energies by 0.67 meV per spin, where those energies span 12 meV per spin. So large a misfit could hide weak couplings that matter, so the results are rough.", "All of one atom's couplings add up to: Cu +10.6 meV.", "In the model this order is stable against every small turn, so no spiral, canting or other order lies lower.", "In one direction its order has next to no stiffness, since its layers or chains are hardly coupled or since couplings cancel, and a lone layer or chain of such spins never quite orders. So the Monte Carlo's figure is only an estimate: the temperature at which the order spreads across the finite sample that was simulated, or across one of its layers. Whether and where the real crystal orders would depend on its anisotropy and on quantum fluctuations, which are left out.", "The magnons are from linear spin-wave theory without anisotropy, and a softer mode lies below the long waves, so no speed is given for them."]}, "run_times": {"this_property": ["r²SCAN+U+rVV10 single point, 13 runs (spin-polarised): from 11 s (14 atoms, 36 k-points) to 25 s (28 atoms, 16 k-points) on 16 vCPUs (AMD EPYC), summing to 3.9 min.", "r²SCAN+U+rVV10 single point (14 atoms, 36 k-points, spin-polarised): 36 s on 4 vCPUs (AMD EPYC).", "UppASD, classical Heisenberg Monte Carlo temperature scan with the model's ground state and spin waves (4 spins and 8 couplings per cell, supercells of some thousands of spins): 37 s on 16 vCPUs (AMD EPYC).", "Together these used 74 vCPU-minutes."]}}